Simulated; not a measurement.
{"property": "hyperfine couplings of a paramagnetic defect, as ESR and ENDOR would see them", "host": "rutile SnO₂", "formula": "SnO2", "defect": "a vacancy of O next to a vacancy of Sn", "symbol": "v_O–v_Sn", "charge": -1, "spin_S": "1/2", "method": "Every coupling is calculated by DFT, and not measured, in the plane-wave PAW program VASP 6.6.1 (a patched build), with the tensors as in Szász, Hornos, Marsman and Gali (Phys. Rev. B 88, 075202). Each is under its method's name: the screened hybrid HSE06; DD-PBE0, an unscreened hybrid with a share of 1/ε∞ = 0.243 of exact exchange (with ε∞ from r²SCAN in our DFT code); the meta-GGA r²SCAN; or the GGA PBEsol. With less exact exchange a trapped carrier tends to spread further. The cell has 120 sites, on r²SCAN's lattice from our DFT code, with the Γ point alone, a cutoff of 400 eV and the PAW files O and Sn_d_GW. The starting structure and the spin came from an earlier search over sites, shapes and spins, in r²SCAN and HSE06 in our DFT code. HSE06 relaxed it at that spin, aiming at forces under 0.05 eV/Å. Each method was then made self-consistent at that one structure and spin, from HSE06's orbitals. The contact term includes VASP's perturbative term for the core's polarisation at O, which VASP finds with a GGA's potential in every method. It leaves out the frozen core's polarisation at Sn. The calculation is scalar-relativistic, with no spin–orbit coupling, and so has no g shift and no orbital term. It has no vibrations either. Nuclear spins, moments and abundances are from EasySpin's table, after Stone (IAEA INDC(NDS)-0658 and 0650).", "lab_check": "For nuclei other than transition-metal guests' own, the method passed its check against 73 measured couplings of 45 centres: HSE06's median error in a coupling's size was 7%, with 65 within 30%. DD-PBE0's was 7%, r²SCAN's 10% and PBEsol's 19%. HSE06's median error in 16 measured quadrupole couplings' sizes was 8%, and 58 of 71 centres had the point group of their source's model. Signs weren't checked, and many of the measured values were read from abstracts or from others' tables. Another 8 measured centres have no finished calculation.", "known_error": "In tests in HSE06 on a few centres, the largest coupling of the atom with the most spin changed by up to 7% in a cell twice as large (5 centres, in SiC, AlN, Si₃N₄ and HfO₂), by up to 3% with a higher cutoff and finer grids (9 centres), and by under 1% when relaxed further (10). In the first two of those tests, weaker couplings changed by up to 11% and 6%. All of those were at the Γ point. For five more centres in smaller cells of InGaZnO₄, In₂O₃ and ZnO, three of them at a mean-value point, the higher cutoff and finer grids changed none by over 4%. In narrower gaps the spin reaches further, and the errors are larger: for Se⁺ in Si, in PBEsol, 512 sites on a mesh changed the nearest Si's coupling by about 20%, and a weaker one by over a factor of two. Each PAW file was tested on a few small radicals or free ions, against all-electron X2C in PySCF in the same functional, with the coupling's operator by our own code. Each isotope below has VASP's error in a for the worst test with s-like spin, and for the worst with pure p or d spin, whose a comes from polarisation alone, where there was such a test. Those errors are percentages of the all-electron HSE06 value, and a positive one lies on the side away from zero. With p or d spin, much of r²SCAN's and PBEsol's difference from HSE06 in a is this error in the core's treatment, so b and the atoms' spins compare the functionals more fairly. The field gradients weren't tested in that way. Quadrupole couplings of B, Zn, Ga, Ge and In may be somewhat off. Searching 61 defects again, with three times the random moves, found a lower state at 7 of their 183 stable charges (4%).", "definitions": "Couplings are for H = S·A·I, with the state's whole spin S, and include the sign of the isotope's magnetic moment. The isotropic part a is the contact term. The axial part b is half of the dipolar principal value of largest size, so an axial tensor has a + 2b along its axis and a − b across it. At g = 2, 28.0 MHz splits a line by 1 mT. Vzz is the electric field gradient's principal value of largest size, and η is |Vxx − Vyy|/|Vzz|. In the methods other than HSE06, b and Vzz are from the principal values whose axes lie nearest to HSE06's. An atom's spin is the net spin, in electrons, of all the space that is nearer to it than to any other atom, so a vacancy's is shared among its neighbours. The parts by angular momentum are those within its PAW sphere, which misses much of a diffuse orbital and can take in some of a neighbour's. Places are in Å from the defect's middle. They and the axes are in the Cartesian frame of the primitive cell below. A small v is a vacancy.", "structure_in_HSE06": {"in_words": "A 3-fold site of O is empty. A 6-fold site of Sn is empty. The two empty sites are 2.07 Å apart.", "atoms_as_element_x_y_z_spin": ["O -1.02 -1.97 0.80 0.01", "O 1.92 1.09 0.78 0.00", "O 1.41 -1.41 -0.90 0.00", "O -0.53 0.51 2.49 0.01", "O 1.62 -1.31 2.56 0.92", "Sn -2.07 2.08 -0.77 0.00", "Sn 0.65 -0.65 -2.48 0.00", "O -2.76 0.95 -2.32 0.00", "O -0.95 2.77 -2.32 0.00", "O 1.85 1.00 -2.39 0.00", "O -1.00 -1.86 -2.39 0.00", "O -2.82 1.00 0.75 0.00"]}, "spin_on_all_atoms_by_element": {"HSE06": {"O": 1.01, "Sn": -0.01}, "DD-PBE0": {"O": 1.01, "Sn": -0.01}, "r²SCAN": {"O": 1.02, "Sn": -0.02}, "PBEsol": {"O": 1.02, "Sn": -0.02}}, "isotopes": {"¹⁷O": {"I": "5/2", "γ/2π_MHz/T": -5.774, "Q_barn": -0.0256, "natural_abundance_percent": 0.038, "tests_on_radicals": {"with s-like spin": {"all_electron_a_in_HSE06_MHz": -275, "VASP's_error_percent": {"HSE06": 3, "r²SCAN": 15, "PBEsol": 6}}, "with pure p spin": {"all_electron_a_in_HSE06_MHz": -58.8, "VASP's_error_percent": {"HSE06": 5, "r²SCAN": 69, "PBEsol": 19}}, "VASP's_error_in_b_in_HSE06_percent": 2}}, "¹¹⁹Sn": {"I": "1/2", "γ/2π_MHz/T": -15.966, "natural_abundance_percent": 8.59, "tests_on_radicals": {"with s-like spin": {"all_electron_a_in_HSE06_MHz": -4108, "VASP's_error_percent": {"HSE06": -2, "r²SCAN": -3, "PBEsol": 4}}, "with pure p spin": {"all_electron_a_in_HSE06_MHz": -1134, "VASP's_error_percent": {"HSE06": -9, "r²SCAN": -22, "PBEsol": 8}}, "VASP's_error_in_b_in_HSE06_percent": 0}}}, "about_the_shells": "No symmetry was imposed on the runs. The approximate point group has those of the crystal's operations that keep the nearby atoms within 0.07 Å (0.2 Å in a flexible network, if its bonds match), and the main spins and their couplings within 15%, in HSE06 or on a mesh if one was run. Spins and tensors are averaged over it, since the supercell and its k-point often have less symmetry than the defect. Where they split like nuclei by more than that, the group found is too low. A shell is the nuclei of one element that lie about as far from the defect's middle and whose principal values match within about 5% of the largest, by symmetry or by chance. Its values are their mean, and its place, neighbours and axis are those of one of them. Only the defect's own atoms, those with the most spin and the most strongly coupled are given, and none that lies nearly as close to the defect's image in the next cell. The values are for one frozen structure, whose spin can be gathered on fewer atoms than ESR finds. A real centre that hops or tunnels between like distortions shows their average, and one on another of the host's sites may differ.", "approximate_point_group": "C1", "shells": [{"nucleus": "¹⁷O", "count": 1, "role": "the one with the most spin in HSE06", "place_Å": "1.62 -1.31 2.56", "neighbours": "2 Sn at 2.07 to 2.09 Å", "spin_on_each_atom": {"HSE06": 0.918, "DD-PBE0": 0.917, "r²SCAN": 0.852, "PBEsol": 0.673}, "spin_in_its_sphere_in_HSE06": {"s": 0.013, "p": 0.727}, "isotropic_a_MHz": {"HSE06": -50.8, "DD-PBE0": -50.6, "r²SCAN": -101, "PBEsol": -22.7}, "core's_part_of_a_in_HSE06_MHz": 115, "axial_b_MHz": {"HSE06": -134, "DD-PBE0": -134, "r²SCAN": -126, "PBEsol": -97.1}, "principal_values_in_HSE06_MHz": [-319, 85.3, 81.3], "axis_of_b_in_HSE06": "0.71 0.20 0.67", "quadrupole_coupling_eQVzz/h_MHz": {"HSE06": -14.3, "DD-PBE0": -14.3, "r²SCAN": -13.0, "PBEsol": -8.61}, "η_in_HSE06": 0.68}, {"nucleus": "¹¹⁹Sn", "count": 1, "place_Å": "2.89 -2.93 2.37", "from_the_nearest_atom_with_the_most_spin_Å": 2.07, "neighbours": "6 O at 2.02 to 2.08 Å", "spin_on_each_atom": {"HSE06": -0.007, "DD-PBE0": -0.006, "r²SCAN": -0.007, "PBEsol": -0.006}, "spin_in_its_sphere_in_HSE06": {"s": -0.005, "p": -0.008, "d": -0.001, "f": 0.003}, "isotropic_a_MHz": {"HSE06": 232, "DD-PBE0": 232, "r²SCAN": 246, "PBEsol": 244}, "axial_b_MHz": {"HSE06": 5.41, "DD-PBE0": 5.36, "r²SCAN": 5.58, "PBEsol": 4.12}, "principal_values_in_HSE06_MHz": [243, 231, 223], "axis_of_b_in_HSE06": "-0.61 0.77 0.20"}, {"nucleus": "¹¹⁹Sn", "count": 1, "place_Å": "0.37 -0.37 3.96", "from_the_nearest_atom_with_the_most_spin_Å": 2.09, "neighbours": "6 O at 1.93 to 2.13 Å", "spin_on_each_atom": {"HSE06": -0.005, "DD-PBE0": -0.005, "r²SCAN": -0.006, "PBEsol": -0.006}, "spin_in_its_sphere_in_HSE06": {"s": -0.004, "p": -0.007, "d": -0.001, "f": 0.002}, "isotropic_a_MHz": {"HSE06": 159, "DD-PBE0": 159, "r²SCAN": 179, "PBEsol": 219}, "axial_b_MHz": {"HSE06": 6.23, "DD-PBE0": 6.16, "r²SCAN": 6.21, "PBEsol": 4.87}, "principal_values_in_HSE06_MHz": [172, 154, 153], "axis_of_b_in_HSE06": "0.60 -0.58 -0.55"}, {"nucleus": "¹⁷O", "count": 1, "place_Å": "3.75 -1.91 3.97", "from_the_nearest_atom_with_the_most_spin_Å": 2.63, "neighbours": "3 Sn at 2.07 to 2.08 Å", "spin_on_each_atom": {"HSE06": 0.058, "DD-PBE0": 0.059, "r²SCAN": 0.08, "PBEsol": 0.101}, "spin_in_its_sphere_in_HSE06": {"s": 0.002, "p": 0.053}, "isotropic_a_MHz": {"HSE06": -12.3, "DD-PBE0": -12.1, "r²SCAN": -15.5, "PBEsol": -7.84}, "core's_part_of_a_in_HSE06_MHz": 8.91, "axial_b_MHz": {"HSE06": -11.0, "DD-PBE0": -11.1, "r²SCAN": -14.2, "PBEsol": -16.5}, "principal_values_in_HSE06_MHz": [-34.2, -1.59, -0.95], "axis_of_b_in_HSE06": "0.79 -0.36 0.49", "quadrupole_coupling_eQVzz/h_MHz": {"HSE06": 5.85, "DD-PBE0": 5.82, "r²SCAN": 5.26, "PBEsol": 4.97}, "η_in_HSE06": 0.14}, {"nucleus": "¹¹⁹Sn", "count": 1, "place_Å": "2.81 -2.83 5.57", "from_the_nearest_atom_with_the_most_spin_Å": 3.58, "neighbours": "6 O at 2.06 to 2.09 Å", "spin_on_each_atom": {"HSE06": -0.001, "DD-PBE0": -0.001, "r²SCAN": -0.001, "PBEsol": -0.001}, "spin_in_its_sphere_in_HSE06": {"p": -0.001}, "isotropic_a_MHz": {"HSE06": 22.5, "DD-PBE0": 22.5, "r²SCAN": 34.1, "PBEsol": 36.1}, "axial_b_MHz": {"HSE06": -0.83, "DD-PBE0": -0.83, "r²SCAN": -0.99, "PBEsol": -0.84}, "principal_values_in_HSE06_MHz": [23.8, 22.7, 20.8], "axis_of_b_in_HSE06": "0.62 -0.18 0.77"}, {"nucleus": "¹¹⁹Sn", "count": 1, "place_Å": "5.17 -0.40 3.97", "from_the_nearest_atom_with_the_most_spin_Å": 3.93, "neighbours": "6 O at 2.02 to 2.08 Å", "spin_on_each_atom": {"HSE06": 0.0, "DD-PBE0": 0.0, "r²SCAN": 0.0, "PBEsol": 0.0}, "isotropic_a_MHz": {"HSE06": 19.6, "DD-PBE0": 19.6, "r²SCAN": 29.9, "PBEsol": 32.4}, "axial_b_MHz": {"HSE06": -0.37, "DD-PBE0": -0.37, "r²SCAN": -0.45, "PBEsol": -0.42}, "principal_values_in_HSE06_MHz": [20.1, 19.8, 18.8], "axis_of_b_in_HSE06": "0.76 -0.30 0.57"}, {"nucleus": "¹¹⁹Sn", "count": 1, "place_Å": "-1.87 -2.84 -0.75", "from_the_nearest_atom_with_the_most_spin_Å": 5.04, "neighbours": "6 O at 1.97 to 2.10 Å", "spin_on_each_atom": {"HSE06": 0.0, "DD-PBE0": 0.0, "r²SCAN": 0.0, "PBEsol": -0.001}, "isotropic_a_MHz": {"HSE06": 12.1, "DD-PBE0": 11.9, "r²SCAN": 27.4, "PBEsol": 56.2}, "axial_b_MHz": {"HSE06": -0.85, "DD-PBE0": -0.86, "r²SCAN": -1.11, "PBEsol": -0.72}, "principal_values_in_HSE06_MHz": [13.0, 12.9, 10.4], "axis_of_b_in_HSE06": "0.43 0.46 0.78"}, {"nucleus": "¹¹⁹Sn", "count": 1, "place_Å": "-1.89 -2.80 2.36", "from_the_nearest_atom_with_the_most_spin_Å": 3.82, "neighbours": "6 O at 1.97 to 2.10 Å", "spin_on_each_atom": {"HSE06": 0.0, "DD-PBE0": 0.0, "r²SCAN": -0.001, "PBEsol": -0.001}, "isotropic_a_MHz": {"HSE06": 10.5, "DD-PBE0": 10.6, "r²SCAN": 28.5, "PBEsol": 52.4}, "axial_b_MHz": {"HSE06": -0.49, "DD-PBE0": -0.5, "r²SCAN": -0.49, "PBEsol": -0.35}, "principal_values_in_HSE06_MHz": [11.2, 10.8, 9.53], "axis_of_b_in_HSE06": "0.91 0.39 0.10"}], "agreement_between_methods": {"about": "Each is against HSE06. The overlap is 1 − Σ|s − s′|/Σ(|s| + |s′|) over all atoms, and is 1 where their spins are the same. The counts and the mean are over the shells above that have a principal value of 5 MHz or more in HSE06, and the mean is of the changes' sizes, in the principal value whose axis lies nearest to that of HSE06's largest. DD-PBE0 has nearly HSE06's share of exact exchange in this host, so their agreement is little test.", "DD-PBE0": {"overlap_of_the_atoms'_spins": 1.0, "shells_with_the_same_sign_of_a": "8 of 8", "same_strongest_shell": true, "mean_change_in_the_largest_principal_value_percent": 0}, "r²SCAN": {"overlap_of_the_atoms'_spins": 0.93, "shells_with_the_same_sign_of_a": "8 of 8", "same_strongest_shell": true, "mean_change_in_the_largest_principal_value_percent": 55}, "PBEsol": {"overlap_of_the_atoms'_spins": 0.76, "shells_with_the_same_sign_of_a": "8 of 8", "same_strongest_shell": false, "mean_change_in_the_largest_principal_value_percent": 116}}, "host_crystal": {"space_group": "P4_2/mnm", "primitive_cell_Å": ["0.0000 0.0000 3.2007", "4.7596 0.0000 0.0000", "0.0000 4.7596 0.0000"], "supercell_matrix": [[-2, 2, -1], [2, -1, -2], [-2, -2, 1]], "nearest_image_Å": 12.4}, "run_times": ["a rough start in PBEsol or PBEsol+U, an HSE06 relaxation, and the couplings in HSE06 and then in the three other methods, in VASP (118 atoms): 7,994 s on 16 vCPUs (AMD EPYC)."]}